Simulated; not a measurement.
{"formula": "PaGeO4F", "space_group": "C2/m", "property": "effective masses", "method": {"name": "r²SCAN without spin–orbit coupling or phonons, as the bare bands' conductivity masses, averaged over each edge's carriers at 300 K", "program": "The DFT code and BoltzTraP2 26.3.1"}, "notes": ["A carrier's mass is the harmonic mean over directions.", "The distance to the next band is the least at one k-point, among the states within 0.1 eV of the edge.", "A density-of-states mass gives the effective density of states at 300 K, and can lie under the conductivity mass where a band isn't parabolic.", "Values are capped at 50 mₑ. A heavier mass is only rough, and the interpolation's noise can make it far too light.", "In reality an actinide's 5f bands are much changed by spin–orbit coupling and by correlation, which are left out, so the figures for any edge that is made of them are only a rough guide.", "Coordinates of k are in the reciprocal axes of the conventional cell.", "The remaining notes are on the crystal's structure and ground state.", "Few compounds of Pa have been made, so a missing competing phase is likelier than usual.", "Where empty 5f levels set the gap, that in r²SCAN can be far narrower than a hybrid functional's, and we haven't tested it against measurement.", "With spin–orbit coupling a gap in r²SCAN is usually too narrow, so it needn't be nearer the real one than the gap without."], "caution": "Some of these results are doubtful; see the notes after them.", "structure": {"cell": {"a": 9.343, "b": 6.971, "c": 6.815, "beta": 108.11}, "sites": [["Pa", "4i", 0.2233, 0, 0.134], ["Ge", "4i", 0.3481, 0, 0.7126], ["O", "4i", 0.2482, 0, 0.4537], ["O", "4i", 0.4588, 0, 0.2409], ["O", "8j", 0.2022, 0.3119, 0.1485], ["F", "4i", 0.0219, 0, 0.8345]], "relaxed_in": "r²SCAN", "starting_structure": "a calculated one from the Alexandria database"}, "values": {"electron_mass_mₑ": 39, "electron_masses_by_direction_mₑ": {"along b": 26, "at 8° from c": 36, "at 8° from the normal to the bc plane": "over 50"}, "electron_density_of_states_mass_mₑ": 22, "effective_density_of_conduction_states_at_300_K_per_cm3": 2.6e+21, "conduction_bottom_at": "near k = (0, 0.1, 0)", "distance_to_the_next_conduction_band_eV": 0.0, "hole_mass_mₑ": 2.6, "hole_masses_by_direction_mₑ": {"at 20° from [101]": 1.3, "at 2° from [10−1]": 4.4, "along b": 5.8}, "hole_density_of_states_mass_mₑ": 3.8, "effective_density_of_valence_states_at_300_K_per_cm3": 1.9e+20, "valence_top_at": "near k = (0, 0.1, 0)", "distance_to_the_next_valence_band_eV": 0.01}, "ground_state": {"method": "r²SCAN", "program": "dft", "energy_above_hull_meV_per_atom": 31, "magnetic_order": "none"}, "notes_on_the_results": {"notes": ["Electrons, whose edge lies at a point near k = (0, 0.1, 0): 26.2 mₑ along b, 36.1 at 8° from c and 87 at 8° from the normal to the bc plane, with a harmonic mean of 38.8. Their density-of-states mass, with all bands and valleys, is 22.2 mₑ. At the edge's own wavevector, the next band lies 0.11 eV higher. Among the states within 0.1 eV of the edge, that vertical distance falls to zero."], "on_the_method": {"known_error": "We have no test on bands as narrow as its electrons', whose masses depend strongly on the functional, and whose real carriers often hop as small polarons."}}, "run_times": {"this_property": ["r²SCAN single point with band energies, 5 runs (14 atoms, 48 k-points): from 14 s (bands at 72 k-points) to 33 s (bands at 320 k-points) on 16 vCPUs, summing to 98 s.", "r²SCAN single point with band energies (14 atoms, 48 k-points, bands at 2 k-points): 6 s on 4 vCPUs (AMD EPYC).", "BoltzTraP2, band interpolation and Boltzmann transport (14 atoms, 10 bands, 587 irreducible k-points): 12 s on 4 vCPUs (Intel Xeon).", "Together these used 27 vCPU-minutes."]}}